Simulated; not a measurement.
{"formula": "BaSO4", "space_group": "Pnma", "property": "the bulk modulus, at the volume where the RPA's energy is least", "method": {"name": "the RPA on the bulk modulus, starting from the crystal as relaxed in r²SCAN", "program": "VASP 6.6.1; our DFT code", "by_quantity": ["bulk modulus: RPA"], "in_general": "Exact exchange plus correlation in the random-phase approximation (RPA), on r²SCAN's orbitals, at five volumes, without vibrations. The ground state's own method gives the curve's shape. Against measurements listed by Goldzak et al. (2022) and Levämäki et al. (2014), it missed on average by 2% for seven simple insulators, 4% for ten nonmagnetic transition metals and 7% for five soft metals. r²SCAN missed by 3, 8 and 6%. VASP gives the exchange and correlation energies, or our DFT code for a soft metal, and in a check the other repeats them. Our own scripts choose the cells, combine and extrapolate the runs, and fit the curve.", "caveats": ["The error is judged from the energies' scatter and their changes with the settings, and from the error of the volume, on which a modulus depends steeply. It leaves out the RPA's own error."]}, "notes": ["VASP calculated the energy by the RPA, with exact exchange, on r²SCAN's orbitals, at 11.89, 13.14, 14.52, 16.05 and 17.74 Å³ per atom. The cell's shape changes as it does under a slight pressure in r²SCAN. At each volume, r²SCAN relaxed the atoms.", "The error is judged from the energies' scatter and their changes with the settings, and from the error of the volume, on which a modulus depends steeply. It leaves out the RPA's own error. The calculations went as far as 12 k-points."], "values": {"bulk_modulus_by_the_RPA_in_GPa": 57}, "structure": {"cell": {"a": 8.906, "b": 5.453, "c": 7.176}, "sites": [["Ba", "4c", 0.1846, 0.25, 0.1577], ["S", "4c", 0.0635, 0.25, 0.6906], ["O", "4c", 0.1852, 0.25, 0.5503], ["O", "4c", 0.4136, 0.25, 0.8942], ["O", "8d", 0.0807, 0.029, 0.8115]], "relaxed_in": "r²SCAN", "starting_structure": "a measured one from the Crystallography Open Database"}, "notes_on_the_results": {"notes": ["Bulk modulus by the RPA: 57 ± 7 GPa, at zero pressure and without vibrations. That is at 14.29 Å³ per atom, where its energy is least.", "From the same cells r²SCAN gives 59 GPa, at its own 14.52 Å³ per atom, and 64 at the RPA's volume. The two methods' own moduli differ by no more than the error, so this doesn't settle which is the larger.", "At those volumes the RPA's energy lies 107, 13, 0, 40 and 86 meV per atom above the lowest of them, and r²SCAN's figures are 131, 29, 0, 24 and 84.", "r²SCAN's curve is scaled and tilted to fit the RPA's energies, which scatter about it by 9.5 meV per atom. The symmetry is kept, so nothing here tests whether the crystal is stable."], "on_the_method": {"uncertainty_of_the_calculation": {"bulk modulus": "6.7 GPa"}}}, "run_times": {"this_calculation": ["Our DFT code, r²SCAN relaxation in a fixed cell, 8 runs (24 atoms, 120 k-points): from 23 s (6 steps) to 2.5 min (9 steps) on 16 vCPUs, summing to 6.7 min."]}}